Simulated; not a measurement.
{"material": "amorphous Y₀.₇Pr₀.₃O₁.₅ on monolayer MoS₂", "family": "amorphous insulators on monolayer channels", "design": {"channel": "MoS2", "host": "Y", "guest": "Pr", "share": 0.3, "nitrogen": 0}, "what": "one periodic stack of partly crystallised Y₀.₇Pr₀.₃O₁.₅ and monolayer MoS₂, with two interfaces", "formula": "Mo12Pr12Y28H8O64S24", "method": "A stack is periodic, with one perfect trigonal prismatic sheet of 12 formula units between the two faces of a film of the insulator. The film was melted and quenched alone by the learned potential PET-MAD, with every mass set to 25 u, and four hydrogens on each face, which extra anions balance (two H₂O in an oxide). Restraints kept it within 21 Å, the anions apart, and each hydrogen on an anion near its face. That potential, with D3's dispersion, laid the sheet on the film and set the stack's height. Then r²SCAN+rVV10 relaxed its atoms for up to about eight steps at Γ, and r²SCAN at one other k-point lined up the sheet and the film's middle by the potentials at their atoms. The insulator's edges are medians over 6 cells of the glass alone, which PET-MAD quenched and r²SCAN relaxed. They are from PBE0 with 1/ε∞ of exact exchange, in one snapshot of PET-MAD's zero-point and 300 K vibrations. The sheet is cut from the 2H crystal, as r²SCAN+rVV10 relaxes that. Its edges are the free sheet's in HSE06, each moved as spin–orbit coupling moves r²SCAN's. The code is our DFT code, but for the crystal, the spin–orbit shifts and the glass's ε∞, which are VASP's.", "check_against_measurements": {"summary": "This method failed its check, against 20 barriers for holes by photoemission on MoS₂ and WS₂ of one or more layers. A change of insulator was 1.31 eV off (root mean square), where 0.5 was allowed and predicting no change gives 1.28. The values were 1.0 eV off, and the worst, one each of TiO₂ and ZnO, 2.5 eV. Three changes of channel on silica were 0.95 eV off, against 0.57. Six conduction edges by internal photoemission were from 0.4 eV too low to 1.4 eV too high. These figures are from before hydrogen was tethered to the anions in the melt. The channel's gap, which the barrier for electrons subtracts, is unchecked, as are the density, the permittivity and the bonds.", "properties": {}}, "known_limit": "Where our DFT code holds a lanthanide's 4f shell in the core, it uses pslibrary's PAW files with an added f projector. That projector was set by agreement with VASP, so a repeat in VASP isn't wholly independent.", "caveats": ["The barriers rest on the dipoles of the film's faces, which the potential and the assumed amount of hydrogen set, and the standard errors leave that out. The potential feels no long-range field, and nothing keeps a film unpolarised. So a stack's barriers are for the film's middle, between faces whose own can differ by 2 eV. An insulator that is grown on a sheet may meet it quite differently, and its screening of the sheet's gap isn't included.", "A stack has a gap if r²SCAN gives it over 0.3 eV at its one k-point. The others are averaged in, and the mean is unsound if they are the majority.", "The learned potential treated Pr as La. DFT has Pr with its 4f shell in the core, so the edges leave out any 4f levels.", "By our own rule, a cell is partly crystallised if its cations' strongest Bragg peak is over half a perfect crystal's. Glassy ones have 0.15 to 0.4 of it, and some lie between.", "The hybrid's gaps of these glasses can miss those of real films by about 2 eV either way. Silica's is 9.9 eV against a measured 8.9 (Afanas'ev and Stesmans, 2000).", "The quick quench leaves defects in some films, such as molecules of water, or silicon with under four anions."], "caution": "Some of these results are doubtful; see the notes after them.", "this_stack": {"electron_barrier_ev": 3.069, "hole_barrier_ev": 0.288, "r2scan_gap_at_one_k_point_ev": 1.302}, "mean_of_all_stacks": {"electron_barrier_ev": 3.419, "hole_barrier_ev": -0.062, "percent_with_a_gap": 100.0}, "partly_crystallised": true, "strongest_bragg_peak_of_the_cations": 0.777, "closest_pair_across_without_hydrogen": {"atoms": "S–O", "angstrom": 3.02}, "hydrogens_on_no_anion": 0, "oxygens_with_two_or_more_hydrogens": 0, "quench_ps": 15.6, "structure_from_learned_potential": {"lattice_angstrom": [[11.0, 0.0, 0.0], [-5.5, 9.526, 0.0], [0.0, 0.0, 25.196]], "sites_fractional": [["Mo", 0.154, 0.681, 0.0652], ["S", 0.8202, 0.3473, 0.0032], ["S", 0.8167, 0.3464, 0.1253], ["Mo", 0.32, 0.0129, 0.0649], ["S", 0.988, 0.6816, 0.0033], ["S", 0.9869, 0.6812, 0.127], ["Mo", 0.152, 0.1799, 0.0661], ["S", 0.8215, 0.8484, 0.0033], ["S", 0.8207, 0.8481, 0.1267], ["Mo", 0.3215, 0.5163, 0.0658], ["S", 0.9874, 0.1806, 0.0037], ["S", 0.9859, 0.1815, 0.1275], ["Mo", 0.4879, 0.8473, 0.065], ["S", 0.1547, 0.5146, 0.0038], ["S", 0.1543, 0.515, 0.1269], ["Mo", 0.4885, 0.3483, 0.0654], ["S", 0.1531, 0.0143, 0.0037], ["S", 0.1526, 0.013, 0.1266], ["Mo", 0.654, 0.6822, 0.0646], ["S", 0.3193, 0.3474, 0.0053], ["S", 0.321, 0.3485, 0.127], ["Mo", 0.8205, 0.0142, 0.0651], ["S", 0.4867, 0.6806, 0.0033], ["S", 0.4889, 0.6824, 0.127], ["Mo", 0.6523, 0.1787, 0.0644], ["S", 0.3204, 0.8467, 0.0033], ["S", 0.3215, 0.8473, 0.1266], ["Mo", 0.8202, 0.5156, 0.0647], ["S", 0.4865, 0.1808, 0.003], ["S", 0.4868, 0.1798, 0.1264], ["Mo", 0.9867, 0.847, 0.0651], ["S", 0.6536, 0.5147, 0.0029], ["S", 0.6551, 0.5181, 0.1261], ["Mo", 0.9871, 0.3473, 0.0652], ["S", 0.6542, 0.0134, 0.0032], ["S", 0.6548, 0.0148, 0.1265], ["O", 0.9701, 0.309, 0.7049], ["O", 0.8543, 0.4171, 0.4197], ["O", 0.0452, 0.0973, 0.7595], ["Pr", 0.8888, 0.2131, 0.392], ["O", 0.119, 0.1453, 0.2393], ["O", 0.4206, 0.8586, 0.7235], ["Y", 0.983, 0.574, 0.3567], ["O", 0.3081, 0.5463, 0.696], ["O", 0.6774, 0.4442, 0.7859], ["O", 0.6177, 0.5409, 0.6751], ["Y", 0.4471, 0.4976, 0.4924], ["O", 0.7464, 0.9468, 0.3904], ["Pr", 0.5452, 0.7308, 0.702], ["O", 0.6097, 0.3798, 0.2295], ["Y", 0.7149, 0.5797, 0.2738], ["O", 0.927, 0.5351, 0.7155], ["O", 0.6365, 0.3064, 0.6353], ["O", 0.7527, 0.4386, 0.3249], ["Y", 0.2818, 0.0938, 0.6182], ["O", 0.0458, 0.9558, 0.5093], ["O", 0.1803, 0.8571, 0.6134], ["O", 0.139, 0.962, 0.3374], ["Pr", 0.353, 0.5499, 0.3611], ["Y", 0.5431, 0.3316, 0.7106], ["O", 0.0801, 0.8385, 0.7229], ["O", 0.0692, 0.2879, 0.5738], ["O", 0.5897, 0.3935, 0.4904], ["Y", 0.4925, 0.2841, 0.8406], ["Y", 0.8265, 0.5401, 0.4799], ["O", 0.1291, 0.5603, 0.6134], ["O", 0.0581, 0.4228, 0.3435], ["O", 0.0582, 0.6781, 0.5108], ["O", 0.9761, 0.2732, 0.4781], ["Y", 0.0751, 0.4783, 0.5223], ["O", 0.5148, 0.5457, 0.301], ["Y", 0.8536, 0.8754, 0.4473], ["O", 0.7673, 0.6852, 0.5259], ["O", 0.3703, 0.2912, 0.7697], ["O", 0.8665, 0.5993, 0.6199], ["Pr", 0.1873, 0.3462, 0.7517], ["O", 0.9173, 0.7173, 0.4205], ["O", 0.8491, 0.3981, 0.5459], ["Pr", 0.6781, 0.904, 0.3015], ["Y", 0.3195, 0.7967, 0.5661], ["O", 0.8549, 0.1476, 0.296], ["Pr", 0.5996, 0.2872, 0.3924], ["O", 0.3695, 0.0598, 0.8177], ["O", 0.6811, 0.2406, 0.843], ["O", 0.778, 0.154, 0.6148], ["Y", 0.0567, 0.2943, 0.2698], ["Pr", 0.3729, 0.2899, 0.253], ["O", 0.4446, 0.0471, 0.583], ["O", 0.32, 0.2301, 0.5472], ["Y", 0.5728, 0.062, 0.656], ["Y", 0.2245, 0.0491, 0.7556], ["Pr", 0.5346, 0.8892, 0.4334], ["Y", 0.6509, 0.4808, 0.5913], ["O", 0.9566, 0.414, 0.2351], ["O", 0.5107, 0.8314, 0.6157], ["O", 0.6731, 0.9736, 0.829], ["O", 0.0229, 0.0866, 0.4205], ["O", 0.5014, 0.5577, 0.5799], ["O", 0.2407, 0.3292, 0.3187], ["Y", 0.1544, 0.852, 0.4456], ["O", 0.6208, 0.1207, 0.3521], ["O", 0.3527, 0.8912, 0.4897], ["O", 0.7363, 0.7455, 0.7562], ["O", 0.208, 0.2373, 0.6608], ["O", 0.6493, 0.2014, 0.7331], ["O", 0.5161, 0.6641, 0.4363], ["Pr", 0.7079, 0.2546, 0.2628], ["O", 0.4199, 0.2023, 0.326], ["Y", 0.5359, 0.0185, 0.7874], ["O", 0.4226, 0.3885, 0.8879], ["Y", 0.042, 0.9261, 0.2617], ["Y", 0.889, 0.4041, 0.6364], ["Y", 0.4493, 0.1421, 0.5049], ["O", 0.9752, 0.6791, 0.2742], ["O", 0.7321, 0.9433, 0.507], ["Pr", 0.1815, 0.7117, 0.6926], ["O", 0.3007, 0.5793, 0.5298], ["Y", 0.9802, 0.7875, 0.5705], ["O", 0.8108, 0.8125, 0.2696], ["Y", 0.1238, 0.1887, 0.4994], ["Pr", 0.3525, 0.9477, 0.3238], ["O", 0.2655, 0.9757, 0.2398], ["Y", 0.8201, 0.9565, 0.7828], ["Y", 0.223, 0.1668, 0.3766], ["O", 0.8523, 0.8571, 0.626], ["O", 0.382, 0.1043, 0.6914], ["O", 0.2855, 0.3496, 0.4388], ["O", 0.3308, 0.0873, 0.4301], ["Y", 0.847, 0.3583, 0.7703], ["Y", 0.6682, 0.7942, 0.5719], ["O", 0.6314, 0.139, 0.4676], ["O", 0.4584, 0.7988, 0.3446], ["O", 0.1937, 0.7452, 0.3827], ["Pr", 0.9424, 0.1111, 0.6574], ["Y", 0.8523, 0.6912, 0.6987], ["O", 0.041, 0.3949, 0.8141], ["O", 0.5424, 0.9996, 0.2507], ["O", 0.7252, 0.9802, 0.7107], ["Y", 0.7866, 0.1721, 0.5278], ["Y", 0.2685, 0.4468, 0.614], ["H", 0.9667, 0.4408, 0.1983], ["H", 0.2918, 0.9544, 0.2062], ["H", 0.9944, 0.6208, 0.2508], ["H", 0.5082, 0.9634, 0.2157], ["H", 0.6915, 0.5388, 0.7872], ["H", 0.7015, 0.1866, 0.868], ["H", 0.0563, 0.41, 0.8516], ["H", 0.4107, 0.4326, 0.9184]]}, "structure_after_r2scan": {"lattice_angstrom": [[11.0, 0.0, 0.0], [-5.5, 9.526, 0.0], [0.0, 0.0, 25.196]], "sites_fractional": [["Mo", 0.1342, 0.708, 0.0615], ["S", 0.8006, 0.375, 0.9998], ["S", 0.7992, 0.3745, 0.1233], ["Mo", 0.3008, 0.0415, 0.0612], ["S", 0.9672, 0.708, 0.9998], ["S", 0.9681, 0.7088, 0.1239], ["Mo", 0.1344, 0.2078, 0.0628], ["S", 0.8014, 0.8753, 0.9996], ["S", 0.8018, 0.8757, 0.1239], ["Mo", 0.3015, 0.5419, 0.0627], ["S", 0.9691, 0.2088, 0.0], ["S", 0.9678, 0.2084, 0.1244], ["Mo", 0.4686, 0.875, 0.0613], ["S", 0.135, 0.5409, 0.0], ["S", 0.1344, 0.5423, 0.1238], ["Mo", 0.4684, 0.3752, 0.0626], ["S", 0.1342, 0.0426, 0.9996], ["S", 0.1344, 0.0402, 0.1239], ["Mo", 0.6349, 0.7087, 0.0618], ["S", 0.3011, 0.375, 0.0013], ["S", 0.3013, 0.3747, 0.1251], ["Mo", 0.8021, 0.0423, 0.0617], ["S", 0.4674, 0.7071, 0.9998], ["S", 0.4692, 0.7097, 0.1241], ["Mo", 0.6336, 0.208, 0.0617], ["S", 0.3012, 0.8745, 0.9993], ["S", 0.3019, 0.8746, 0.1227], ["Mo", 0.8005, 0.5419, 0.062], ["S", 0.468, 0.2094, 0.9999], ["S", 0.4663, 0.2065, 0.1241], ["Mo", 0.968, 0.8752, 0.0616], ["S", 0.6337, 0.5411, 0.0001], ["S", 0.6353, 0.5433, 0.1243], ["Mo", 0.9675, 0.3747, 0.0619], ["S", 0.6353, 0.0423, 0.9995], ["S", 0.6352, 0.0419, 0.1233], ["O", 0.9741, 0.2953, 0.7064], ["O", 0.8598, 0.4079, 0.42], ["O", 0.0483, 0.0811, 0.7561], ["Pr", 0.8933, 0.2072, 0.3938], ["O", 0.1241, 0.1479, 0.2358], ["O", 0.425, 0.843, 0.7252], ["Y", 0.986, 0.5709, 0.358], ["O", 0.3143, 0.5353, 0.6967], ["O", 0.6841, 0.4358, 0.7866], ["O", 0.6237, 0.53, 0.6769], ["Y", 0.4547, 0.4883, 0.4933], ["O", 0.7577, 0.9414, 0.3907], ["Pr", 0.5533, 0.719, 0.7], ["O", 0.6171, 0.3827, 0.2272], ["Y", 0.7145, 0.576, 0.2753], ["O", 0.9358, 0.522, 0.7182], ["O", 0.644, 0.2965, 0.6379], ["O", 0.7522, 0.436, 0.3273], ["Y", 0.2898, 0.0823, 0.6192], ["O", 0.0575, 0.9455, 0.5094], ["O", 0.1892, 0.8445, 0.6153], ["O", 0.1419, 0.9636, 0.3371], ["Pr", 0.3543, 0.5449, 0.3628], ["Y", 0.5481, 0.3199, 0.7124], ["O", 0.0863, 0.8246, 0.7258], ["O", 0.073, 0.2732, 0.5762], ["O", 0.595, 0.3812, 0.4861], ["Y", 0.5038, 0.2705, 0.8407], ["Y", 0.8338, 0.5301, 0.4817], ["O", 0.1344, 0.5475, 0.6147], ["O", 0.0666, 0.4225, 0.3442], ["O", 0.0664, 0.6682, 0.5125], ["O", 0.9819, 0.2644, 0.4804], ["Y", 0.0801, 0.4673, 0.5252], ["O", 0.5087, 0.5335, 0.2992], ["Y", 0.865, 0.8706, 0.4471], ["O", 0.775, 0.6723, 0.5284], ["O", 0.3744, 0.2804, 0.7733], ["O", 0.8755, 0.5915, 0.6233], ["Pr", 0.192, 0.3319, 0.7498], ["O", 0.9254, 0.708, 0.4221], ["O", 0.853, 0.3882, 0.5478], ["Pr", 0.6825, 0.9067, 0.3038], ["Y", 0.3272, 0.7849, 0.5668], ["O", 0.8601, 0.1448, 0.2972], ["Pr", 0.6058, 0.2793, 0.3963], ["O", 0.3804, 0.0496, 0.818], ["O", 0.6928, 0.2342, 0.8456], ["O", 0.7845, 0.1428, 0.616], ["Y", 0.0599, 0.2917, 0.2712], ["Pr", 0.378, 0.2887, 0.2564], ["O", 0.4526, 0.0368, 0.5839], ["O", 0.3291, 0.2198, 0.5478], ["Y", 0.581, 0.051, 0.6573], ["Y", 0.2298, 0.0356, 0.7566], ["Pr", 0.5449, 0.8839, 0.4339], ["Y", 0.6597, 0.4729, 0.5947], ["O", 0.9443, 0.3927, 0.2333], ["O", 0.5183, 0.8188, 0.6161], ["O", 0.6919, 0.9794, 0.8308], ["O", 0.0317, 0.0822, 0.4225], ["O", 0.5097, 0.5482, 0.581], ["O", 0.2403, 0.3177, 0.321], ["Y", 0.1629, 0.8424, 0.4483], ["O", 0.6295, 0.1091, 0.3539], ["O", 0.3619, 0.8818, 0.4907], ["O", 0.739, 0.733, 0.7582], ["O", 0.2163, 0.2276, 0.6622], ["O", 0.6537, 0.1902, 0.7352], ["O", 0.5143, 0.6523, 0.4364], ["Pr", 0.7052, 0.2492, 0.2693], ["O", 0.4342, 0.1988, 0.3256], ["Y", 0.5427, 0.0037, 0.7872], ["O", 0.4468, 0.3627, 0.9016], ["Y", 0.0435, 0.9262, 0.2633], ["Y", 0.8954, 0.3922, 0.6388], ["Y", 0.4558, 0.1295, 0.5058], ["O", 0.9772, 0.6779, 0.2748], ["O", 0.7374, 0.9314, 0.5062], ["Pr", 0.1889, 0.6974, 0.6928], ["O", 0.3054, 0.5653, 0.532], ["Y", 0.9881, 0.7777, 0.5728], ["O", 0.8106, 0.809, 0.2685], ["Y", 0.1307, 0.1804, 0.5017], ["Pr", 0.3572, 0.9461, 0.3256], ["O", 0.2667, 0.974, 0.2406], ["Y", 0.8267, 0.9466, 0.7825], ["Y", 0.2315, 0.1633, 0.3793], ["O", 0.8614, 0.8531, 0.6257], ["O", 0.3879, 0.0933, 0.6928], ["O", 0.2914, 0.3402, 0.441], ["O", 0.3444, 0.0764, 0.4278], ["Y", 0.8556, 0.3436, 0.772], ["Y", 0.6774, 0.7852, 0.5717], ["O", 0.6411, 0.1317, 0.4681], ["O", 0.4614, 0.794, 0.3461], ["O", 0.1971, 0.7437, 0.3814], ["Pr", 0.9501, 0.1003, 0.6578], ["Y", 0.8609, 0.6766, 0.7033], ["O", 0.0522, 0.3762, 0.8147], ["O", 0.5455, 0.9964, 0.2518], ["O", 0.7264, 0.9683, 0.712], ["Y", 0.7932, 0.1619, 0.5295], ["Y", 0.2758, 0.4369, 0.6151], ["H", 0.9495, 0.4324, 0.1989], ["H", 0.298, 0.9527, 0.2081], ["H", 0.9977, 0.622, 0.2507], ["H", 0.5126, 0.9632, 0.2164], ["H", 0.694, 0.5291, 0.7882], ["H", 0.7102, 0.1668, 0.8639], ["H", 0.0632, 0.3831, 0.8526], ["H", 0.4341, 0.4423, 0.9055]]}, "definitions": "The barrier for holes is the channel's valence edge less the insulator's, and that for electrons is the insulator's conduction edge less the channel's. By our own rule, the glass's valence edge passes over one filled level for every 20 anions, which in oxides usually puts it 0.2 to 0.7 eV under the highest, and with nitrogen can put it further. Its conduction edge passes over up to as many empty levels that are spread over fewer than ten atoms.", "notes_on_the_results": {"caveats": ["Half or more of this design's stacks partly crystallised, so its mean barriers aren't those of a wholly amorphous insulator."]}, "run_times": ["r²SCAN and HSE06 on the channel in our DFT code, 2 runs (3 to 12 atoms): 8 to 30 s each on 16 vCPUs (AMD EPYC, Intel Xeon).", "melt, quench and vibrations of the glass with PET-MAD, 6 runs (100 atoms): 1,886 to 2,289 s each on 4 vCPUs (AMD EPYC).", "r²SCAN relaxation of the glass in our DFT code, 6 runs (100 atoms): 121 to 597 s each on 16 vCPUs (AMD EPYC, Intel Xeon).", "levels of the glass in our DFT code, once with HSE06 and twice with dielectric-dependent PBE0, 6 runs (100 atoms): 239 to 420 s each on 16 vCPUs (AMD EPYC, Intel Xeon).", "melt and quench of the film with PET-MAD, 16 runs (112 atoms): 1,310 to 2,266 s each on 4 vCPUs (AMD EPYC).", "relaxation of the sheet on the film with PET-MAD and D3, 16 runs (148 atoms): 244 to 1,147 s each on 4 vCPUs (AMD EPYC, Intel Xeon).", "r²SCAN+rVV10 relaxation of the stack in our DFT code, 16 runs (148 atoms): 97 to 391 s each on 16 vCPUs (AMD EPYC, Intel Xeon)."]}